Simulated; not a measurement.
{"formula": "(H3O)LiSO4", "space_group": "Pna2_1", "property": "second-order optical susceptibility", "method": {"name": "r²SCAN perturbation theory to third order, for the electrons at low frequency with the ions held", "program": "The DFT code, with our own scripts for the figures over directions", "known_error": "In our tests on 17 crystals with gaps over 1.5 eV in r²SCAN, a main entry was typically 15% from the one measured with infrared light and at worst 3 times it, in NaNO₂, and small entries were far rougher."}, "notes": ["The response has local fields but no excitons, and keeps r²SCAN's own gap, which is about 6.5 eV on its k-mesh, though a mesh can miss the band edges.", "d is half of χ⁽²⁾, in Voigt's notation with x, y and z along a, b and c. Symmetry, and Kleinman's at low frequency, gives the entries that aren't listed, and all change sign in the inverted crystal.", "A powder's d is Kurtz and Perry's root mean square over orientations, which ignores phase matching. The largest d is a size, without its sign.", "Miller's ratio is the powder's d over the cube of the mean linear susceptibility.", "The groups that contain hydrogen are held in one orientation here. In a real crystal such groups often turn or are disordered, which can average their share of the effect away.", "The remaining notes are on the crystal's structure and ground state.", "The gap in r²SCAN is typically 20 to 30% too narrow, by our tests."], "values": {"powder_d_pm_per_V": 0.25, "largest_d_with_pump_and_harmonic_polarised_alike_pm_per_V": 0.37, "light_polarised_for_that_d": "at θ = 58° from z and φ = 90° from x", "d_pm_per_V": {"d32": -0.35, "d33": 0.22, "d31": -0.15}, "refractive_indices_for_light_polarised": {"along a": 1.501, "along b": 1.513, "along c": 1.468}, "miller_ratio_pm_per_V": 0.134}, "structure": {"cell": {"a": 8.425, "b": 8.345, "c": 5.622}, "sites": [["Li", "4a", 0.1989, 0.0825, 0], ["H", "4a", 0.01, 0.1793, 0.4846], ["H", "4a", 0.0926, 0.6471, 0.923], ["H", "4a", 0.1003, 0.3388, 0.3594], ["S", "4a", 0.1891, 0.9361, 0.5024], ["O", "4a", 0.0133, 0.2995, 0.4678], ["O", "4a", 0.0221, 0.9887, 0.5301], ["O", "4a", 0.1984, 0.7753, 0.4032], ["O", "4a", 0.2319, 0.554, 0.8396], ["O", "4a", 0.2322, 0.4427, 0.2392]], "relaxed_in": "r²SCAN", "starting_structure": "a calculated one from the Materials Cloud three-dimensional crystals database, as copied in the data set Massive Atomic Diversity"}, "ground_state": {"method": "r²SCAN", "program": "dft", "energy_above_hull_meV_per_atom": 10, "magnetic_order": "none"}, "run_times": {"this_property": ["r²SCAN DFPT Raman tensors and χ⁽²⁾ with their ground state (40 atoms, 12 k-points, 36-point k-mesh for the density and further k-points of its own for the field's response): 38 s on 16 vCPUs (AMD EPYC)."]}}